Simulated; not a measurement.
{"step": "CH3N(C)CH2CH(CH2)O* → CH3N(C)CH2CHCH2* + O*", "face": "Ni(111)", "about": "Part of a network of reactions for the thermal atomic layer deposition of Ni on itself. The slab was cut from the crystal at rev-vdW-DF2's lattice (a = 3.497 Å), and is 6.1 Å thick, with its lowest 50% of atoms held. It's a magnet in rev-vdW-DF2, with up to 0.7 μB on an atom, and the learned potentials that proposed its structures take no spin. In rev-vdW-DF2's tests of this slab with Cl, CO and an adatom, a finer k-mesh than the energies' moved an energy of adsorption by up to 0.01 eV (0.8%), a wider cell (where the site was the same) by 0.007 eV (0.4%), and more held layers by 0.01 eV (0.6%), where the percentages are of those energies' mean size. r²SCAN+rVV10 makes the clean slab a stronger magnet than rev-vdW-DF2 does (0.81 μB an atom against 0.65), and can stand apart on it: counted from CH₄ and H₂, it puts a C atom 0.48 eV higher, against at most 0.13 on the pure metals without spin.", "method": "Plane-wave PAW DFT in our DFT code. rev-vdW-DF2 made the structures and vibrations, from starts that learned potentials proposed, and r²SCAN+rVV10, optB88-vdW and RPBE are single points on those structures. optB88-vdW is close kin to rev-vdW-DF2, so their agreement shows little, and RPBE has no dispersion, so it binds large fragments too weakly. A star marks what is adsorbed. Each fragment is alone in its cell on a clean face, where a film that grows is crowded and rough. Energies are electronic, with no zero-point energy unless they say so. The slab is Ni64, with its lowest 32 atoms held, in a cell of 0.85 nm² by 22.5 Å, with a dipole correction. Its k-mesh is 2×2 shifted for structures and 3×3 shifted for energies, which are extrapolated from a Gaussian smearing of 0.2 eV. Each energy had a search for lower electronic states. rev-vdW-DF2's also tested for a magnet, and the other methods have spin only where it found one. Wavenumbers are with the slab held still, so by the reduced mass the stretch of a bond to one of its atoms is too low, by up to about half where that atom is much the lighter. Reactants and products are each at their lowest found, and apart, from runs that aren't among those timed here. Atoms count as bonded within 1.22 times the sum of their covalent radii plus 0.1 Å, and hollows of different stacking aren't told apart.", "search": "The learned potential PET-MAD began 18 scans and 40 guesses with the bonds half made, and refined the lowest, which it also tried at 24 other places. Another learned potential climbed from 32 copies of the lowest tops. DFT tried 3 of the lowest paths, and a lower one may exist. Moves between sites and conformers are taken to be faster than the step. One calculator jumped between all these structures, which is the likely cause of any warning on its trajectory's energy.", "known_errors": ["Against 15 barriers of small molecules on Ru, Rh, Ir and NiAl, derived from measurements (three are those of functionals that match molecular beams, one of them RPBE), the mean absolute error was 0.41 eV (46% of the mean size) in rev-vdW-DF2, 0.50 (55%) in r²SCAN+rVV10, 0.35 (39%) in optB88-vdW and 0.16 (18%) in RPBE. On average rev-vdW-DF2 put the 7 from the gas 0.56 eV (77%) too low, the 5 splittings on the surface 0.29 eV (31%) too low and the 3 recombinations 0.28 eV (22%) too high. In rev-vdW-DF2, 29 differences between them of over 0.2 eV (0.87 on average) were 58% off, and 86% had the right sign. So rev-vdW-DF2 missed our pass mark (0.2 eV and 25%, with differences under 50% off and 85% right in sign). RPBE met it. Trends between faces are barely tested. No measured case had a halogen, a precursor or a large ligand, or was on Mo or a silicide.", "A random 162 steps were searched again on PET-MAD alone, about three times as hard and from another seed. In rev-vdW-DF2 its top was over 0.1 eV lower (about 14% of a typical barrier) in 24, and that much higher in 11. Only 10 of the lower ones were converged saddles that lead to the products, and those were at most 0.5 eV lower.", "As a test of the program alone, VASP made r²SCAN+rVV10 single points on the same structures for 1099 steps of smaller fragments without spin. Its barriers differed from our DFT code's by a mean 0.004 eV (0.6% of their mean size), and by at most 0.03."], "outcome": "The top is a saddle that was converged on DFT's forces, with a negative curvature along its mode. DFT relaxations from its two sides gave the structures before and after it. Those could stop at 0.05 eV/Å, so either may be a shelf and no true minimum.", "top_above_the_reactants_eV": {"rev-vdW-DF2": 0.44, "r²SCAN+rVV10": 0.54, "optB88-vdW": 0.42, "RPBE": 0.46, "range": "0.12 eV, 26% of their mean size (0.12 eV without RPBE)"}, "reaction_energy_eV": {"rev-vdW-DF2": -0.7, "r²SCAN+rVV10": -0.61, "optB88-vdW": -0.65, "RPBE": -0.68, "range": "0.09 eV, 14% of their mean size (0.09 eV without RPBE)", "signs": "agree"}, "rates": {"about": "By transition-state theory, at kT/h over the highest in free energy of the top and the two sides, with no tunnelling, diffusion or count of equivalent paths. Where two fragments meet, a constant is per site, and is to be multiplied by both coverages. The adsorbate's atoms vibrate harmonically on a rigid slab, with imaginary modes and those under 50 cm⁻¹ raised to that, which understates the entropy of what is loosely bound.", "°C": [200, 300, 400], "forward": {"rev-vdW-DF2_zero_point_change_to_the_top_eV": -0.06, "rev-vdW-DF2_prefactor_over_the_top_at_300_°C_per_s": "9.8e+12", "log10_rate_constant_per_s": {"rev-vdW-DF2": [8.8, 9.6, 10.1], "r²SCAN+rVV10": [7.8, 8.8, 9.5], "optB88-vdW": [9.1, 9.8, 10.3], "RPBE": [8.7, 9.5, 10.1], "range": [1.3, 1.0, 0.8], "range_without_RPBE": [1.3, 1.0, 0.8]}}, "backward": {"rev-vdW-DF2_zero_point_change_to_the_top_eV": 0.01, "rev-vdW-DF2_prefactor_over_the_top_at_300_°C_per_s": "6.3e+12", "log10_rate_constant_per_s": {"rev-vdW-DF2": [0.4, 2.6, 4.1], "r²SCAN+rVV10": [0.4, 2.6, 4.1], "optB88-vdW": [1.3, 3.4, 4.8], "RPBE": [0.5, 2.7, 4.2], "range": [0.9, 0.8, 0.7], "range_without_RPBE": [0.9, 0.8, 0.7]}}}, "in_rev-vdW-DF2": {"apart": {"CH3N(C)CH2CH(CH2)O*": "C to 3 Ni; C to 1 Ni; O to 2 Ni", "CH3N(C)CH2CHCH2*": "C to 3 Ni; C to 1 Ni; C to 2 Ni", "O*": "O to 3 Ni"}, "along_the_path": {"before": {"eV_against_the_top_on_the_structures_mesh": -0.44, "parting_C10–O15_Å": 1.45, "bonded": "C to 3 Ni; C to 1 Ni; O to 2 Ni"}, "top": {"eV_against_the_top_on_the_structures_mesh": 0.0, "parting_C10–O15_Å": 1.94, "bonded": "C to 3 Ni; C to 1 Ni; O to 3 Ni"}, "after": {"eV_against_the_top_on_the_structures_mesh": -0.98, "parting_C10–O15_Å": 3.11, "bonded": "C to 3 Ni (×2); C to 1 Ni; O to 3 Ni"}}, "at_the_top": {"bonds_to_the_slab_Å": {"C1–Ni(s)": [1.85, 1.86, 1.88], "C12–Ni(s)": [2.1], "O15–Ni(s)": [1.86, 1.89, 1.94]}, "own_bonds_Å": {"C1–N2": 1.34, "N2–C3": 1.46, "N2–C7": 1.47, "C7–C10": 1.5, "C10–C12": 1.42}, "bader_charge_e": -0.97, "bader_charges_e": {"C1": 0.12, "N2": -1.09, "C3": 0.33, "C7": 0.35, "C10": 0.11, "C12": -0.16, "O15": -0.88}, "work_function_eV": {"clean": 5.33, "with_it": 3.75}, "d_band_centre_of_the_bonded_atoms_when_clean_eV": -1.46, "moment_of_the_cell_μB": {"clean": 41.45, "with_it": 39.68}, "largest_move_of_a_slab_atom_Å": 0.19, "wavenumbers_cm-1": "420i 55 114 124 131 164 251 262 286 317 378 427 439 454 467 554 630 683 809 848 899 936 1004 1058 1073 1092 1146 1160 1225 1282 1340 1369 1397 1419 1421 1426 1477 2902 2910 2937 2964 2978 3026 3041 3061", "structure_Å": "C1 0.00 0.00 1.24; N2 -0.06 0.03 2.58; C3 1.14 0.28 3.38; H4 1.89 0.75 2.74; H5 1.55 -0.67 3.77; H6 0.89 0.94 4.22; C7 -1.22 -0.53 3.28; H8 -1.17 -1.64 3.27; H9 -1.16 -0.21 4.34; C10 -2.55 -0.07 2.74; H11 -3.40 -0.58 3.19; C12 -2.72 1.26 2.26; H13 -3.71 1.69 2.47; H14 -1.88 1.93 2.45; O15 -2.62 -1.32 1.25; Ni(s) 1.21 -0.72 0.05; Ni(s) -0.05 1.45 0.05; Ni(s) -1.26 -0.73 0.08; Ni(s) -2.59 1.45 0.18; Ni(s) -2.56 -2.89 0.12; Ni(s) -3.86 -0.72 0.00"}}, "run_times": ["a search for a fragment's poses with the learned potential PET-MAD (79 atoms): 723 s on 16 vCPUs (AMD EPYC).", "a search for a step's saddles with the learned potential PET-MAD (79 atoms): 1,856 s on 16 vCPUs (AMD EPYC).", "rev-vdW-DF2 search for a saddle and its ends in our DFT code, with the learned potential PET-MAD choosing the steps (79 atoms): 3,967 s on 16 vCPUs (Intel Xeon).", "rev-vdW-DF2 relaxation of a slab in our DFT code (64 atoms): 78 s on 16 vCPUs (AMD EPYC).", "rev-vdW-DF2 single point on a slab in our DFT code, with a search for lower electronic states, 3 runs (64 to 79 atoms): 145 to 194 s each on 16 vCPUs (AMD EPYC, Intel Xeon).", "r²SCAN+rVV10 single point on a slab in our DFT code, with a search for lower electronic states, 2 runs (64 to 79 atoms): 550 to 1,841 s each on 16 vCPUs (Intel Xeon).", "optB88-vdW single point on a slab in our DFT code, with a search for lower electronic states, 2 runs (64 to 79 atoms): 158 to 623 s each on 16 vCPUs (AMD EPYC, Intel Xeon).", "RPBE single point on a slab in our DFT code, with a search for lower electronic states, 2 runs (64 to 79 atoms): 197 to 316 s each on 16 vCPUs (Intel Xeon).", "searches for saddles and their ends with a learned potential, and not DFT (79 atoms): 20 s on one shared H100.", "rev-vdW-DF2 force constants of an adsorbate by finite differences in our DFT code, 3 runs (79 atoms): 611 to 1,447 s each on 16 vCPUs (AMD EPYC, Intel Xeon)."]}